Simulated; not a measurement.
{"formula": "Ni3TeO6", "space_group": "R3", "property": "piezoelectric response", "method": {"name": "r²SCAN+U (U = 2.4 eV on Ni), from the Berry phases and stresses of strained cells, the Born charges and the vibrations at Γ, at 0 K, with those charges from Berry phases, and with the electronic permittivity in HSE06, in its magnetic order", "program": "dft", "known_error": "In our tests of r²SCAN on three crystals like wurtzite, d₃₃ was 2 to 20% from the measured one, and a soft crystal's coefficients, or those whose electrons' and atoms' parts largely cancel, can be much further off; none of those tests was on a magnet."}, "notes": ["The coefficients are the independent ones of one domain, in Voigt's notation, with x along a and y in the plane of a and b. e is for a held strain, and d for a free crystal.", "The values leave out spin–orbit coupling.", "The remaining notes are on the crystal's structure and ground state.", "In our tests on oxides of divalent Mn or Ni, the gap in r²SCAN with a U was mostly too narrow, by up to 1.8 eV.", "r²SCAN+U can choose the wrong magnetic order, or give one to a crystal that really has none."], "caution": "Some of these results are doubtful; see the notes after them.", "structure": {"cell": {"a": 5.117, "c": 13.805}, "sites": [["Ni", "3a", 0, 0, 0], ["Ni", "3a", 0, 0, 0.2025], ["Ni", "3a", 0, 0, 0.4933], ["Te", "3a", 0, 0, 0.694], ["O", "9b", 0.0308, 0.6916, 0.764], ["O", "9b", 0.0405, 0.3706, 0.2694]], "relaxed_in": "r²SCAN+U (U = 2.4 eV on Ni)", "starting_structure": "a measured one from the Crystallography Open Database"}, "values": {"largest_longitudinal_e_C_per_m2": 0.38, "largest_longitudinal_d_pC_per_N": 1.8, "largest_shear_d_pC_per_N": 3.5, "size_of_hydrostatic_d_pC_per_N": 1.1, "largest_longitudinal_g_mV_m_per_N": 22.0, "largest_thickness_coupling_k2_percent": 0.6, "largest_shear_thickness_coupling_k2_percent": 1.2, "largest_clamped_film_e31f_C_per_m2": 0.29, "largest_harvesting_figure_GPa": 1.1, "e_C_per_m2": {"e11": 0.14, "e14": -0.09, "e15": 0.25, "e22": 0.04, "e31": 0.16, "e33": 0.26}, "d_pC_per_N": {"d11": 0.8, "d14": -1.1, "d15": 2.9, "d22": 0.3, "d31": 0.1, "d33": 0.8}, "elastic_constants_GPa": {"C11": 313, "C12": 138, "C13": 118, "C33": 275, "C44": 85.5, "C14": 3.9, "C15": 0.4}}, "ground_state": {"method": "r²SCAN+U", "program": "dft", "energy_above_hull_meV_per_atom": 0, "magnetic_order": "antiferromagnetic"}, "notes_on_the_results": {"notes": ["Perturbation theory here doesn't take r²SCAN with spin, so the electronic permittivity, on which k² and g rest in part, is HSE06's. The field's k-mesh was a little too coarse. So HSE06's response is corrected by half of the change that PBEsol+U shows from that mesh to a converged one, since HSE06's electronic permittivity changed by about that share in our tests. Uncorrected, the mean electronic permittivity is 4.32. In our tests HSE06's electronic permittivity was 5% below the measured one in MnO, and 7 to 25% below PBEsol+U's in four oxides.", "The longitudinal e is largest in size along (x, y, z) = (−0.33, 0.72, 0.61), at +0.38 C/m². Of that, +0.03 comes from the electrons with the atoms held, and +0.35 from the atoms' shifts.", "A plate's most nearly longitudinal thickness vibration has a coupling k² of up to 0.6%, with the plate's normal along (x, y, z) = (−0.31, 0.73, 0.61). Along it, the static permittivity with the cell held is 9.5, and the stiffness against stretching is 295 GPa. A shear thickness vibration's k² is up to 1.2%, with the normal along (x, y, z) = (0.15, 0.99, −0.03). Its motion is along (x, y, z) = (−0.47, 0.11, 0.88), with an e of 0.29 C/m² in size and a stiffness at zero field of 84.5 GPa. The static permittivity along that normal is 8.8.", "In a film that its substrate holds in the plane, the transverse coefficient e₃₁,f, which is the charge on its faces for a stretch in the plane, is up to 0.29 C/m² in size, with the film's normal along (x, y, z) = (−0.65, −0.65, 0.39). With that normal, e₃₁,f is −0.29 C/m² for a stretch along (x, y, z) = (0.71, −0.35, 0.61), against −0.09 for one across that. Of the −0.29, −0.09 comes from the electrons with the atoms held, and −0.20 from the atoms' shifts, to which the vibration at 446 cm⁻¹ (87% O, by kinetic energy) gives −0.44. The harvesting figure e₃₁,f²/ε is up to 1.1 GPa, with the normal along (x, y, z) = (−0.27, 0.90, 0.35), where the film's relative permittivity is 9.1.", "In size, the largest longitudinal d is 1.8 pC/N, along (x, y, z) = (−0.33, 0.78, 0.53). The largest voltage coefficient g of a plate with electrodes on its faces, which is d over the free crystal's permittivity, both along its normal, is 22.0 mV m/N, along (x, y, z) = (−0.34, 0.80, 0.49). The largest shear coefficient of any cut is 3.5 pC/N in size, with the field along (x, y, z) = (0.91, 0.42, 0.06), and the shear in a plane that contains the field. The hydrostatic coefficient, which is the polarisation that an equal pressure on all sides gives, is 1.1 pC/N in size. For a field along the polar axis, in whichever sense gives the larger result, the least of the three principal strain coefficients is 0.1 pC/N. That is no further from zero than its error of 0.8 pC/N, so its sign isn't settled.", "For comparison, the crystal was relaxed again and calculated wholly in PBEsol, with a U of 6.2 eV on Ni. Its volume there is 0.2% larger. That gives a largest longitudinal e of 0.38 C/m² and d of 2.0 pC/N. That relaxation, and any run in PBEsol with phonons or Berry phases, count in this record's times, but not in its values."]}, "run_times": {"this_property": ["r²SCAN+U finite-difference Γ-point phonons with their ground state (20 atoms, 81 k-points, spin-polarised): 26 min on 16 vCPUs (AMD EPYC).", "r²SCAN+U single point with Berry-phase polarisation, 26 runs (20 atoms, spin-polarised): from 55 s (5×5×5 k-mesh) to 4.3 min (6×6×6 k-mesh) on 16 vCPUs (AMD EPYC), summing to 85 min.", "HSE06 single point (20 atoms, 25 k-points, spin-polarised): 1.9 min on 16 vCPUs (AMD EPYC).", "HSE06 DFPT permittivity and Born charges with their ground state (20 atoms, 25 k-points, spin-polarised): 23 min on 32 vCPUs (AMD EPYC).", "PBEsol+U single point (20 atoms, 49 k-points, spin-polarised): 11 s on 4 vCPUs (AMD EPYC).", "PBEsol+U single point, 2 runs (20 atoms, 242 k-points, spin-polarised): 32 to 40 s each on 16 vCPUs.", "PBEsol+U single point with band energies, 6 runs (20 atoms, 242 k-points, spin-polarised): from 25 s (bands at 47 k-points) to 46 s (bands at 15 k-points) on 16 vCPUs, summing to 3.9 min.", "PBEsol+U DFPT permittivity and Born charges with their ground state, 2 runs (20 atoms, spin-polarised): 1.9 min (25 k-points) and 4.4 min (81 k-points, 200-point k-mesh for the field's response in a reduced basis) on 16 vCPUs (AMD EPYC).", "PBEsol+U relaxation (20 atoms, 49 k-points, spin-polarised, 7 steps): 53 s on 16 vCPUs (Intel Xeon).", "PBEsol+U DFPT Γ-point phonons, permittivity and Born charges with their ground state (20 atoms, 81 k-points, 200-point k-mesh for the field's response in a reduced basis, spin-polarised): 30 min on 16 vCPUs (AMD EPYC).", "PBEsol+U single point with Berry-phase polarisation (20 atoms, 5×5×5 k-mesh, spin-polarised): 1.8 min on 4 vCPUs (AMD EPYC).", "PBEsol+U single point with Berry-phase polarisation, 4 runs (20 atoms, 5×5×5 k-mesh, spin-polarised): 76 s to 1.8 min each on 16 vCPUs (AMD EPYC), summing to 6.1 min.", "Together these used 55 vCPU-hours."]}}